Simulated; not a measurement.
{"formula": "Cu3SbSe3", "space_group": "Pnma", "property": "self-trapping of a carrier as a small polaron", "of": {"carrier": "electron"}, "method": {"name": "r²SCAN supercell at one k-point, searched from several distortions in PBEsol, with the carrier's self-interaction avoided by taking its energy from an orbital of the distorted, neutral cell and its forces from a run with a twentieth of it, and corrected for the cell's size", "program": "VASP 6.6.1, with our DFT code for the permittivities, and pydefect 0.10.1 for the correction", "known_error": "In 34 cases in oxides and halides, of which only three were free holes, it agreed with measurement on whether a carrier traps itself."}, "notes": ["The values leave out spin–orbit coupling.", "The remaining notes are on the crystal's structure and ground state.", "r²SCAN puts Cu's and Ag's filled d levels too high, so such a compound's gap is typically 0.6 to 1.1 eV too narrow, and can close."], "caution": "Some of these results are doubtful; see the notes after them.", "values": {"trapping_energy_eV": null}, "structure": {"cell": {"a": 8.017, "b": 10.604, "c": 6.829}, "sites": [["Cu", "4c", 0.209, 0.25, 0.0532], ["Cu", "8d", 0.1034, 0.0508, 0.2269], ["Sb", "4c", 0.2472, 0.25, 0.6165], ["Se", "4c", 0.0089, 0.25, 0.3555], ["Se", "8d", 0.1576, 0.0598, 0.8449]], "relaxed_in": "r²SCAN", "starting_structure": "a measured one from the Crystallography Open Database"}, "ground_state": {"method": "r²SCAN", "program": "our DFT code", "energy_above_hull_meV_per_atom": 31, "magnetic_order": "none"}, "notes_on_the_results": {"notes": ["The supercell has 56 atoms, and its images lie 10.5 Å apart. In that cell, at one mean-value k-point, away from Γ, VASP relaxed four starting distortions with PBEsol. In r²SCAN, at that k-point, the undistorted cell's lowest empty orbital is 36% on Sb, 34% on Se and 30% on Cu, counting only what lies within spheres about the atoms, which would miss much of it if it is s-like. The electron's level is the energy of the lowest empty orbital of the distorted, neutral cell.", "Self-trapping energy: not settled, since from one starting structure its level reached the other band edge, which a semilocal gap puts too near, and the method can't follow it there.", "No starting structure that finished left the electron localised."]}, "run_times": {"this_property": ["Our DFT code, r²SCAN DFPT Γ-point phonons, permittivity and Born charges with their ground state (28 atoms, 54 k-points, further k-points of its own for the field's response): 7.7 min on 16 vCPUs (AMD EPYC)."]}}